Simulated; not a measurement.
{"formula": "Cu2NiV3(PO4)6", "space_group": "P1", "property": "effective masses", "method": {"name": "r²SCAN+U without spin–orbit coupling or phonons, as the bare bands' conductivity masses, averaged over each edge's carriers at 300 K", "program": "The DFT code and BoltzTraP2 26.3.1"}, "notes": ["A carrier's mass is the harmonic mean over directions.", "The distance to the next band is the least at one k-point, among the states within 0.1 eV of the edge.", "A density-of-states mass is that of one band with both spins which would hold as many carriers.", "The moments are held in their order, which a real crystal may have lost at 300 K. Another order, even of nearly the same energy, can halve or double a heavy mass.", "Values are capped at 50 mₑ. A heavier mass is only rough, and the interpolation's noise can make it far too light.", "These masses can depend strongly on the U, and with the same U two codes differed by a quarter in one of our tests. Real carriers in such a crystal may hop as small polarons, which are left out.", "Coordinates of k are in the reciprocal axes of the conventional cell.", "The remaining notes are on the crystal's structure and ground state.", "r²SCAN binds monovalent Cu in oxides too weakly against divalent Cu and the metal, by about 0.1 eV for each Cu atom in our test against measurement. So it makes Cu₂O unstable against CuO and Cu, though the real one is stable.", "r²SCAN+U can choose the wrong magnetic order, or give one to a crystal that really has none.", "With a U, an order of the d orbitals can distort a crystal far more than it really does."], "caution": "Some of these results are doubtful; see the notes after them.", "structure": {"cell": {"a": 8.217, "b": 8.256, "c": 8.513, "alpha": 92.46, "beta": 117.81, "gamma": 118.17}, "sites": [["Cu", "1a", 0, 0, 0], ["Cu", "1a", 0.0042, 0.5032, 0.5056], ["Ni", "1a", 0.7255, 0.1405, 0.8647], ["V", "1a", 0.293, 0.8634, 0.1483], ["V", "1a", 0.2954, 0.3609, 0.6519], ["V", "1a", 0.7235, 0.649, 0.364], ["P", "1a", 0.2183, 0.9573, 0.7587], ["P", "1a", 0.2225, 0.4537, 0.9729], ["P", "1a", 0.4922, 0.7497, 0.5405], ["P", "1a", 0.5272, 0.2533, 0.4728], ["P", "1a", 0.7963, 0.5526, 0.0397], ["P", "1a", 0.8034, 0.0487, 0.2599], ["O", "1a", 0.024, 0.7559, 0.5951], ["O", "1a", 0.055, 0.2584, 0.9654], ["O", "1a", 0.182, 0.9541, 0.924], ["O", "1a", 0.1877, 0.4364, 0.7766], ["O", "1a", 0.1948, 0.6218, 0.0105], ["O", "1a", 0.1997, 0.1226, 0.6946], ["O", "1a", 0.3091, 0.5888, 0.5616], ["O", "1a", 0.3399, 0.0883, 0.2797], ["O", "1a", 0.373, 0.809, 0.3799], ["O", "1a", 0.3999, 0.3219, 0.5144], ["O", "1a", 0.4274, 0.9756, 0.8142], ["O", "1a", 0.4522, 0.5104, 0.1238], ["O", "1a", 0.5758, 0.0104, 0.1916], ["O", "1a", 0.5758, 0.5152, 0.8806], ["O", "1a", 0.5912, 0.6588, 0.4813], ["O", "1a", 0.6536, 0.2019, 0.6275], ["O", "1a", 0.6843, 0.9062, 0.7277], ["O", "1a", 0.6936, 0.4117, 0.4344], ["O", "1a", 0.8263, 0.8966, 0.3456], ["O", "1a", 0.8285, 0.3937, 0.0155], ["O", "1a", 0.8331, 0.5914, 0.2374], ["O", "1a", 0.8406, 0.0452, 0.1009], ["O", "1a", 0.9763, 0.7544, 0.0547], ["O", "1a", 0.9782, 0.2503, 0.4223]], "relaxed_in": "r²SCAN+U (U = 2.4 eV on Ni and 1 eV on V)", "starting_structure": "a calculated one from the Materials Project"}, "values": {"electron_mass_mₑ": 6.0, "electron_masses_by_direction_mₑ": {"at 18° from b": 3.1, "at 13° from [110]": 5.9, "normal to the ab plane": "over 50"}, "electron_density_of_states_mass_mₑ": 4.4, "effective_density_of_conduction_states_at_300_K_per_cm3": 2.3e+20, "conduction_bottom_at": "zone-boundary point k = (0.5, −0.5, 0)", "distance_to_the_next_conduction_band_of_its_spin_eV": 0.32, "distance_to_the_conduction_bottom_of_the_other_spin_eV": 1.62, "hole_mass_mₑ": 50, "hole_masses_by_direction_mₑ": {"at 3° from [111]": 26, "at 6° from a": "over 50", "at 2° from [01−1]": "over 50"}, "hole_density_of_states_mass_mₑ": 12, "effective_density_of_valence_states_at_300_K_per_cm3": 1e+21, "valence_top_at": "zone-boundary point k = (0, 0.5, 0)", "distance_to_the_next_valence_band_of_its_spin_eV": 0.24, "distance_to_the_valence_top_of_the_other_spin_eV": 0.55}, "ground_state": {"method": "r²SCAN+U", "program": "dft", "energy_above_hull_meV_per_atom": 52, "magnetic_order": "ferrimagnetic", "kind_of_order_is_decided_in_this_method": false}, "notes_on_the_results": {"notes": ["Electrons, whose edge lies at the zone-boundary point k = (0.5, −0.5, 0): 3.06 mₑ at 18° from b, 5.88 at 13° from [110] and 490 normal to the ab plane, with a harmonic mean of 6.02. Their density-of-states mass, that of one band with both spins which would hold as many carriers as all their valleys do, is 4.37 mₑ. At the edge's own wavevector, the next band of its spin lies 0.34 eV higher. Among the states within 0.1 eV of the edge, that vertical distance falls to about 0.32 eV. The other spin's edge lies about 1.62 eV higher.", "Holes, whose edge lies at the zone-boundary point k = (0, 0.5, 0): 25.7 mₑ at 3° from [111], 59 at 6° from a and 210 at 2° from [01−1], with a harmonic mean of 49.6. Their density-of-states mass, that of one band with both spins which would hold as many carriers as all their valleys do, is 11.8 mₑ. At the edge's own wavevector, the next band of its spin lies 0.30 eV lower. Among the states within 0.1 eV of the edge, that vertical distance falls to about 0.24 eV. The other spin's edge lies about 0.55 eV lower.", "HSE06 puts the conduction bottom at zone-boundary point k = (−0.5, 0.5, 0.5), so the electrons' masses may differ from these.", "HSE06 puts the valence top at zone-boundary point k = (−0.5, 0.5, 0.5), so the holes' masses may differ from these.", "The gap of these bands, 0.20 eV, is well under HSE06's, 2.26, but HSE06 can overstate the gaps of such compounds, so either may be the nearer.", "The real crystal may be a metal, without these band edges.", "The remaining notes are on the crystal's structure and ground state.", "The crystal's relaxation began in space group R3 with 36 atoms in the primitive cell, and didn't keep that symmetry.", "The magnetic order is undecided, since the lowest states are too close to rank with confidence.", "The crystal has moments on Cu, which has no U, and in our tests on such compounds so narrow a gap in r²SCAN+U was typically a seventh of HSE06's."], "on_the_method": {"known_error": "We have no test on magnets or on bands as narrow as its electrons' and holes', whose masses depend strongly on the functional and the U, and whose real carriers often hop as small polarons."}}, "run_times": {"this_property": ["r²SCAN+U single point with band energies, 4 runs (36 atoms, 120 k-points, spin-polarised): from 2.0 min (bands at 63 k-points) to 8.0 min (bands at 320 k-points) on 16 vCPUs (AMD EPYC), summing to 22 min.", "BoltzTraP2, band interpolation and Boltzmann transport (36 atoms, 6 bands, 327 irreducible k-points): 3 s on 4 vCPUs (Intel Xeon).", "Together these used 5.8 vCPU-hours."]}}